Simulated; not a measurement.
{"formula": "CuAlS2", "space_group": "I-42d", "property": "point defect", "of": {"defect": "Gd on Cu's site"}, "method": {"name": "r²SCAN supercell at one k-point, searched from several starting structures in PBEsol, relaxed in VASP, given its energies by single points in our DFT code, corrected for its size, and set against HSE06's band edges, with the 4f electrons of Gd held in the core, as many as Gd³⁺ has, but only in VASP", "program": "VASP 6.6.1 for the supercells' structures, with our DFT code for their energies, our DFT code for the band edges and the permittivity, and pydefect 0.10.1 for the correction", "known_error": "This sort of defect wasn't checked systematically, but donors' levels deeper than 0.1 eV were 0.4 eV from measured ones on average, and anion vacancies' 0.6 eV; any level at which the 4f shell of Gd gains or loses an electron is missing, and so is any charge that needs one; formation energies were 0.5 eV off for Schottky and Frenkel pairs, nearly all in halides, and a like calculation of neutral oxygen vacancies was 0.8 eV off. All those tests but the oxygen vacancies' had VASP's energies for the supercells, and not our DFT code's. The cells weren't relaxed again in our DFT code, which would usually change the energies only slightly. A capture's relaxation and emission peak are more sensitive to that."}, "notes": ["Charges from +2 to −4 were calculated, in a supercell of 48 atoms whose images lie 9.9 Å apart. There, at one mean-value k-point, away from Γ, VASP relaxed 24 defect structures with PBEsol, and then, with r²SCAN, the best at each charge that the defect held. A relaxation stops, often at its first step in the second functional, once it is predicted to gain under 4 meV more in the first or 8 meV in the second, and that gain is counted. One that runs out of steps may have up to 50 meV left. The size correction (after Kumagai and Oba) uses a static permittivity of 7.8 to 8.1 by axis.", "The remaining notes are on the crystal's structure and ground state.", "r²SCAN puts Cu's and Ag's filled d levels too high, so such a compound's gap is typically 0.6 to 1.1 eV too narrow, and can close."], "structure": {"cell": {"a": 5.294, "c": 10.478}, "sites": [["Cu", "4a", 0, 0, 0], ["Al", "4b", 0, 0, 0.5], ["S", "8d", 0.2568, 0.25, 0.125]], "relaxed_in": "r²SCAN", "starting_structure": "a measured one from the Crystallography Open Database"}, "values": {"host_band_gap_eV": 3.16, "stable_charges": [2, 1, 0, -1, -2], "transition_levels": [{"charges": "+2/+1", "above_valence_band_eV": 1.77, "below_conduction_band_eV": 1.39}, {"charges": "+1/0", "above_valence_band_eV": 1.89, "below_conduction_band_eV": 1.27}, {"charges": "0/-1", "above_valence_band_eV": 2.77, "below_conduction_band_eV": 0.39}, {"charges": "-1/-2", "above_valence_band_eV": 3.15, "below_conduction_band_eV": 0.01}], "formation_energy_with_fermi_level_at_valence_band_top_eV": {"+2": 0.23, "+1": 2.0, "0": 3.89, "-1": 6.65, "-2": 9.8, "-3": 13.41, "-4": null}, "formation_energy_with_fermi_level_in_mid_gap_eV": 3.39, "growth_for_these_energies": {"favours_the_defect": "most", "chemical_potentials_from_elements_at_0_K_eV": {"Gd": -3.78, "Cu": 0.0}, "in_equilibrium_with": ["elemental Cu", "solid CuAl₅S₈ from the Materials Project", "solid Gd₃Al₅S₁₂ from OQMD"]}, "unpaired_electrons_outside_4f_shells": {"+2": 0, "+1": 1, "0": 0, "-1": 1, "-2": 0}, "capture_of_a_carrier": {"charge_before": 1, "captures": "hole", "zero_phonon_line_eV": 1.77, "relaxation_energy_eV": 0.49, "mean_phonon_energy_meV": 26, "huang_rhys_factor": null, "classical_barrier_to_nonradiative_capture_eV": null, "emission_peak_if_radiative_eV": 1.28, "emission_width_at_300_K_eV": 0.39}}, "ground_state": {"method": "r²SCAN", "program": "our DFT code", "energy_above_hull_meV_per_atom": 0, "magnetic_order": "none"}, "notes_on_the_results": {"notes": ["Aligned by the mean electrostatic potential, HSE06's valence-band top lies 0.82 eV below r²SCAN's, and its conduction-band bottom 0.04 eV above r²SCAN's, whose gap is 2.29 eV with the supercell's settings. Unless it is said below, a deep level stays put while those edges move, so its depth changes by that edge's shift.", "The formation energies and levels are from single points in our DFT code with r²SCAN, at the same k-point, on the structures that VASP relaxed: the perfect cell's and the defect's at charges of +2, +1, 0, −1, −2, −3 and −4. The elements' energies are our DFT code's too, as the chemical potentials are. The structures, the spins, the orbitals that decide which states count and the relaxation that follows a capture are VASP's. So are r²SCAN's own gap and band edges above. In our DFT code, Gd's seven 4f electrons are in the valence, with their spins parallel to any others.", "At a charge of +2, it has 4 S at 2.59 Å, where Cu had 4 S at 2.31 Å. At a charge of +1, with one unpaired electron and 76% of the atoms' spin on one Gd, it has 4 S at 2.55 to 2.76 Å, where Cu had 4 S at 2.31 Å, and lies 0.6 Å off the site. At a charge of 0, it has 4 S at 2.57 to 2.68 Å and 1 Cu at 2.75 Å, where Cu had 4 S at 2.31 Å, and lies 0.3 Å off the site, and one Cu atom has moved 1.3 Å towards the defect's site. At a charge of −1, with one unpaired electron and 49% of the atoms' spin on one Gd, it has 4 S at 2.58 to 2.77 Å and 1 Cu at 2.84 Å, where Cu had 4 S at 2.31 Å, and lies 0.5 Å off the site, and one Cu atom has moved 1.4 Å towards the defect's site. At a charge of −2, it has 4 S at 2.58 to 2.80 Å, 1 Cu at 2.77 Å and 1 Al at 3.10 Å, where Cu had 4 S at 2.31 Å, and lies 0.4 Å off the site, and one Cu atom has moved 1.3 Å towards the defect's site.", "At a charge of +1 the defect can capture a hole from the valence-band top, which frees 1.77 eV. The atoms then move, and give 0.49 eV to phonons, so the emission peaks at 1.28 eV. Of that relaxation, 0.10 eV is the correction for the cell's size, mostly for the ions' polarisation beyond it. The motion and its forces are only those within the cell. By the forces that set off that motion, the phonons' mean energy is 26 meV. That makes the band 0.27 eV wide at half its height in the cold, and 0.39 eV at 300 K. The classical barrier to capture and the Huang–Rhys factor are too sensitive to the small forces that were left on the initial structure to be given. Any error in HSE06's gap passes into these energies. Stiff modes rule the phonons' mean energy, and far softer ones may rule the atoms' motion, so a Huang–Rhys factor made from that energy couldn't be trusted. This isn't the light of a transition within Gd's own d or f shells, which wasn't calculated. In our tests in GaN, this method's emission peaks were 0.15 to 0.9 eV too low.", "In VASP the 4f electrons of Gd are held in the core, so any band edge, level or trapping that they would bring is left out. That near the conduction-band bottom, and at so high a charge, (−1/−2) may not lie in the gap at all, given the error of the correction for the cell's size.", "At a charge of −3 and −4, where it isn't stable, the last carriers may be the band's own, which only so small a cell holds near the defect. The size correction reaches 2.3 eV, so the energy at a charge of −4 is less sure. The level (−1/−2) lies inside r²SCAN's own conduction band, and would leave the gap if it moved with that edge to HSE06's. The charge +1 is stable by only 0.06 eV, which is within this method's error, so it may not be stable at all. Only the nearest neighbours are listed, so longer bonds may be left out. HSE06 often makes so wide a gap too narrow, by a few tenths of an eV or, in the widest, by over 2 eV, so levels may lie further from one edge or both than is given, and one just inside the true gap may be missed. The edges' error also passes into the formation energies of charged states, and of those with a shallow or localised carrier.", "At one or more charges, the potentials at the distant atoms, on which the correction for the supercell's size is aligned, disagree among themselves. So that correction is unusually uncertain there, and the values that it's likeliest to spoil aren't given."]}, "run_times": {"this_property": ["Our DFT code, r²SCAN single point, 9 runs: from 2 s (8 atoms, 75 k-points) to 5.0 min (48 atoms, 1 k-point, spin-polarised, charged cell) on 4 vCPUs, summing to 30 min.", "Our DFT code, HSE06 single point with band energies (8 atoms, 75 k-points, bands at 2 k-points): 17 s on 16 vCPUs (AMD EPYC).", "Our DFT code, r²SCAN single point with band energies (8 atoms, 147 k-points, bands at 4 k-points): 3 s on 4 vCPUs (AMD EPYC).", "Our DFT code, r²SCAN DFPT Γ-point phonons, permittivity and Born charges with their ground state (8 atoms, 5×5×5 k-mesh, 6×6×6 k-mesh for the field's response in a reduced basis): 66 s on 16 vCPUs (AMD EPYC).", "pydefect, finite-size charge corrections, 29 runs: 2 s each on 4 vCPUs, summing to 58 s.", "Its runs, timed or not, include those on the perfect crystal, and any on an element, but not those behind its hull of competing phases."]}}